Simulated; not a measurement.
{"formula": "BaGe2O5", "space_group": "Cmce", "property": "Seebeck coefficient against doping and temperature", "of": {"carriers": "electrons"}, "method": {"name": "Boltzmann equation at a constant relaxation time, on r²SCAN's bands with spin–orbit coupling", "program": "The DFT code and BoltzTraP2 26.3.1", "known_error": "In our only tests with gaps over 1 eV in r²SCAN, on three oxides and TiCoSb, whose gaps reach 2.2 eV, it fell short of all 14 measured coefficients, typically by a third. Our checks add no k-points between the lines that a note describes, so a value can occasionally be off by several times what they show, above all where many bands cross near an edge, as in a supercell."}, "notes": ["Each mass is that of one parabolic band with as many electrons and the same conductivity or Seebeck coefficient.", "The values without an axis are for grains of all orientations side by side.", "While one sign of carrier conducts, the coefficient depends on how the relaxation time changes with energy, and not on its length. The second set of values has scattering in proportion to the density of states, which in doped crystals missed measurements by more, nearly always falling short, and sometimes had the wrong sign.", "The highest power factor is sought among the dopings of 10¹⁷ to 10²¹ per cm³ that give the coefficient the carriers' own sign, and leave the Fermi level within 0.5 eV of the gap.", "Doping only moves the Fermi level in the static crystal's bands, which is crude at 10²¹ per cm³. Phonon drag and polarons are left out, and whether the crystal can be so doped or so heated isn't calculated.", "The remaining notes are on the crystal's structure and ground state.", "The measured crystal that matches it was made under high pressure, and may be only metastable at normal pressure.", "The gap in r²SCAN is typically 20 to 30% too narrow, by our tests."], "structure": {"cell": {"a": 5.546, "b": 9.874, "c": 14.359}, "sites": [["Ba", "8f", 0, 0.1629, 0.0806], ["Ge", "8f", 0, -0.0041, 0.359], ["Ge", "8f", 0, 0.1721, 0.8176], ["O", "8e", 0.25, 0.2536, 0.25], ["O", "8f", 0, -0.0055, 0.2386], ["O", "8f", 0, 0.1676, 0.3989], ["O", "16g", 0.2437, 0.0903, 0.9063]], "relaxed_in": "r²SCAN", "starting_structure": "a measured one from the Crystallography Open Database"}, "values": {"net_doping_per_cm3": [1e+18, 1e+19, 1e+20, 1e+21], "seebeck_coefficient_microvolt_per_K": {"300 K": [-350, -166, -49, null], "600 K": [-442, -249, -92, null], "900 K": [-496, -301, -128, null]}, "seebeck_coefficient_with_scattering_by_density_of_states_microvolt_per_K": {"300 K": [-305, -127, null, null], "600 K": [-393, -202, -58, null], "900 K": [-444, -250, -86, null]}, "seebeck_coefficient_by_axis_microvolt_per_K": {"a": {"300 K": [-351, -166, -48, null], "600 K": [-442, -249, -92, null], "900 K": [-497, -302, -129, null]}, "b": {"300 K": [-351, -166, -48, null], "600 K": [-442, -249, -92, null], "900 K": [-497, -302, -129, null]}, "c": {"300 K": [-350, -166, null, null], "600 K": [-441, -248, -91, null], "900 K": [-494, -298, -123, null]}}, "conductivity_over_relaxation_time_1e18_per_ohm_m_s": {"300 K": [0.086, 0.85, 7.9, null], "600 K": [0.083, 0.83, 7.8, null], "900 K": [0.081, 0.8, 7.6, null]}, "conductivity_over_relaxation_time_by_axis_1e18_per_ohm_m_s": {"a": {"300 K": [0.097, 0.96, 8.9, null], "600 K": [0.094, 0.93, 8.8, null], "900 K": [0.091, 0.9, 8.6, null]}, "b": {"300 K": [0.1, 1.0, 9.4, null], "600 K": [0.098, 0.98, 9.3, null], "900 K": [0.096, 0.95, 9.1, null]}, "c": {"300 K": [0.06, 0.59, 5.3, null], "600 K": [0.057, 0.57, 5.3, null], "900 K": [0.055, 0.55, 5.2, null]}}, "fermi_level_above_the_conduction_band_bottom_eV": {"300 K": [-0.04, 0.04, 0.22, null], "600 K": [-0.13, 0.0, 0.21, null], "900 K": [-0.25, -0.06, 0.19, null]}, "conductivity_mass_in_electron_masses": {"300 K": [0.33, 0.33, 0.36, null], "600 K": [0.34, 0.34, 0.36, null], "900 K": [0.35, 0.35, 0.37, null]}, "seebeck_mass_in_electron_masses": {"300 K": [0.33, 0.33, 0.35, null], "600 K": [0.33, 0.34, 0.35, null], "900 K": [0.34, 0.34, 0.35, null]}, "highest_power_factor_over_relaxation_time_1e10_W_per_m_K2_s": {"300 K": 2.4, "600 K": 6.9, "900 K": 12}, "doping_at_that_power_factor_per_cm3": {"300 K": 2e+19, "600 K": 5e+19, "900 K": 9e+19}, "seebeck_coefficient_at_that_power_factor_microvolt_per_K": {"300 K": -132, "600 K": -128, "900 K": -132}, "gap_of_these_bands_eV": 2.77}, "ground_state": {"method": "r²SCAN", "program": "dft", "energy_above_hull_meV_per_atom": 29, "magnetic_order": "none"}, "notes_on_the_results": {"notes": ["The bands have a gap of 2.77 eV, against a gap of 2.77 eV without spin–orbit coupling.", "The sums count the calculated bands' states within 1.2 eV of the band edges, with BoltzTraP2's limit on the Fermi function's argument (fd._FD_XMAX) set to 60. For the second set, our script finds the mean squared velocity at each energy in bins of 0.005 meV, on up to eight randomly shifted k-meshes.", "BoltzTraP2 interpolated the bands from 161 k-points that symmetry leaves distinct, and misses further points near the edges by about 1 meV. The crystal's lattice planes lie up to 14.4 Å apart, so each k-point near a band edge was put on a line of 12 across the zone, at right angles to those planes. As a check, the sums were repeated with lines of half as many, and with a Fourier series that is smoother from one line to the next, each time with other random shifts. That changes the given tables of Seebeck coefficients and conductivities by 5% or less, with a coefficient's size taken as at least 86 μV/K and at most 500. Any that it changes by over 5%, or doesn't give, is null, as is an axis's coefficient wherever its conductivity is. So is any mass or power factor that rests on one, or itself changes by over 10%, or whose best doping isn't settled.", "A Seebeck coefficient is also null where the Fermi level would lie over 0.5 eV beyond the gap, which wasn't calculated."]}, "run_times": {"this_property": ["r²SCAN+SOC single point with band energies, 4 runs (32 atoms, 32 k-points): from 34 s (bands at 15 k-points) to 6.0 min (bands at 96 k-points) on 16 vCPUs, summing to 8.6 min.", "BoltzTraP2, band interpolation and Boltzmann transport, 3 runs (32 atoms, 16 bands): from 11 s to 12 s (both of those: 161 irreducible k-points) on 4 vCPUs (AMD EPYC), summing to 34 s.", "Together these used 2.3 vCPU-hours."]}}